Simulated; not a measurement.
{"formula": "AgHgBr3", "space_group": "Cmc2_1", "property": "one free layer's structure and bands, and the energy to peel it off the crystal", "method": {"name": "r²SCAN+rVV10, with HSE06 for the gap that is marked so", "program": "dft", "known_error": "In our tests its exfoliation energies lay within the wide scatter of measurements for three crystals and 35% under the one measurement for a fourth, the gaps of 11 monolayers were on average a fifth narrower than tunnelling spectra give on a substrate (which itself narrows them), and the ionisation energies of three dichalcogenides were within 0.15 eV of the usual values on a substrate, so that with the narrow gaps their affinities came out 0.4 to 0.6 eV too large, while wide-gap BN's ionisation energy was 1.5 eV too small. Those tests were all without HSE06."}, "notes": ["The layer's other figures leave out spin–orbit coupling.", "The shortest contact between the crystal's layers is Br–Br.", "The layer was relaxed with about 14 Å of vacuum between its images, keeping its symmetry, and wasn't tested for distortions or unstable vibrations. Its cell is converged to about 0.3% by its stress, with any steps made between relaxations in fixed cells.", "The space group and the ground state are the bulk crystal's, as are the sizes of the errors in the later notes, though their warnings about the method hold for the layer too.", "The remaining notes are on the crystal's structure and ground state.", "r²SCAN+rVV10 puts Cu's and Ag's filled d levels too high, so such a compound's gap is typically 1 to 2 eV too narrow, and can close."], "caution": "Some of these results are doubtful; see the notes after them.", "structure": {"free_layer": {"layer_group_in_its_standard_setting": "pm2_1n", "cell": {"a": 4.197, "b": 6.954, "gamma": 90.0}, "columns": ["element", "x", "y", "height_Å"], "atoms": [["Ag", 0.5, 0.6139, -1.762], ["Ag", 0.0, 0.1139, 1.762], ["Hg", 0.0, 0.146, -2.336], ["Hg", 0.5, 0.646, 2.336], ["Br", 0.5, 0.3211, -3.661], ["Br", 0.0, 0.8008, -3.142], ["Br", 0.0, 0.3842, -0.307], ["Br", 0.5, 0.8842, 0.307], ["Br", 0.5, 0.3008, 3.142], ["Br", 0.0, 0.8211, 3.661]], "relaxed_in": "r²SCAN+rVV10"}, "bulk_crystal": {"cell": {"a": 4.252, "b": 19.818, "c": 6.909}, "sites": [["Ag", "4a", 0, 0.1624, 0], ["Hg", "4a", 0, 0.3701, -0.0358], ["Br", "4a", 0, 0.0647, 0.2932], ["Br", "4a", 0, 0.2665, 0.7268], ["Br", "4a", 0, 0.4056, 0.3169]], "relaxed_in": "r²SCAN+rVV10", "starting_structure": "a calculated one from the Alexandria database"}}, "values": {"exfoliation_energy_meV_per_Å2": 12.9, "exfoliation_energy_meV_per_atom": 38, "layer_band_gap_eV": 1.41, "layer_gap_is_direct": true, "layer_valence_top_at": "Γ", "layer_conduction_bottom_at": "Γ", "layer_band_gap_hse06_eV": 2.32, "layer_band_gap_with_spin_orbit_eV": 1.41, "layer_ionisation_energy_eV": 6.54, "layer_electron_affinity_eV": 5.13, "layer_magnetic_order": "none", "layer_thickness_between_outermost_nuclei_Å": 7.32, "layer_strain_when_freed_percent": {"least": -1.3, "greatest": 0.6}, "layer_spacing_in_the_crystal_Å": 9.91, "shortest_contact_between_layers_Å": 3.81}, "ground_state": {"method": "r²SCAN+rVV10", "program": "dft", "energy_above_hull_meV_per_atom": 31, "magnetic_order": "none"}, "notes_on_the_results": {"notes": ["Where the edges lie is less sure than the gap, since other valleys may come close.", "In HSE06, by the DFT code, at the same positions and without spin–orbit coupling, the layer's gap is 2.32 eV, direct or nearly so. The crystal's gap in HSE06 is 2.01 eV.", "In the DFT code's r²SCAN+rVV10, the layer's gap is 1.41 eV with spin–orbit coupling and 1.41 eV without.", "The remaining notes are on the crystal's structure and ground state.", "The crystal's relaxation moved far from the starting structure."]}, "run_times": {"this_property": ["r²SCAN+rVV10 single point, 16 runs (10 atoms): from 14 s (15 k-points, cell with vacuum) to 32 s (72 k-points) on 4 vCPUs (Intel Xeon), summing to 6.2 min.", "r²SCAN+rVV10 single point, 15 runs (10 atoms, 72 k-points): 5 to 17 s each on 16 vCPUs, summing to 2.1 min.", "r²SCAN+rVV10 relaxation in a fixed cell, 5 runs (10 atoms, 24 k-points, cell with vacuum): from 6 s (4 steps) to 16 s (6 steps) on 16 vCPUs, summing to 54 s.", "r²SCAN+rVV10 single point with band energies, 2 runs (10 atoms, bands at 42 k-points): 8 s (24 k-points, cell with vacuum) and 13 s (18 k-points) on 16 vCPUs.", "r²SCAN+rVV10 single point with band energies, 4 runs (10 atoms): from 24 s (18 k-points, bands at 5 k-points) to 30 s (24 k-points, bands at 6 k-points, cell with vacuum) on 4 vCPUs (Intel Xeon), summing to 1.8 min.", "HSE06 single point with band energies (10 atoms, 30 k-points, bands at 1 k-point): 18 s on 32 vCPUs (AMD EPYC).", "HSE06 single point with band energies (10 atoms, 80 k-points, bands at 1 k-point): 55 s on 16 vCPUs (Intel Xeon).", "r²SCAN+rVV10+SOC single point with band energies (10 atoms, 15 k-points, bands at 14 k-points, cell with vacuum): 37 s on 16 vCPUs (Intel Xeon).", "Together these used 2.0 vCPU-hours."]}}